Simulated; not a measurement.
{"formula": "Y7FeI12", "space_group": "R-3", "property": "effective masses", "method": {"name": "r²SCAN+rVV10 without spin–orbit coupling or phonons, as the bare bands' conductivity masses, averaged over each edge's carriers at 300 K", "program": "The DFT code and BoltzTraP2 26.3.1", "known_error": "We have no test on magnets, whose masses depend strongly on the functional."}, "notes": ["A carrier's mass is the harmonic mean over directions.", "The distance to the next band is the least at one k-point, among the states within 0.1 eV of the edge.", "The masses are averaged over magnetic domains.", "A density-of-states mass is that of one band with both spins which would hold as many carriers.", "The moments are held in their order, which a real crystal may have lost at 300 K. Another order, even of nearly the same energy, can halve or double a heavy mass.", "Coordinates of k are in the reciprocal axes of the conventional cell.", "The remaining notes are on the crystal's structure and ground state.", "Without a U, the gap in r²SCAN+rVV10 of a compound with moments on an open d shell can be several times too narrow.", "r²SCAN+rVV10 can choose the wrong magnetic order, or give one to a crystal that really has none."], "caution": "Some of these results are doubtful; see the notes after them.", "values": {"electron_mass_mₑ": 2.0, "electron_masses_by_direction_mₑ": {"in the ab plane": 4.8, "along c": 0.9}, "electron_density_of_states_mass_mₑ": 2.8, "effective_density_of_conduction_states_at_300_K_per_cm3": 1.1e+20, "conduction_bottom_at": "zone-boundary point k = (0.5, 0, 0.5)", "distance_to_the_next_conduction_band_of_its_spin_eV": 0.01, "distance_to_the_conduction_bottom_of_the_other_spin_eV": 0.05, "hole_mass_mₑ": 2.1, "hole_masses_by_direction_mₑ": {"in the ab plane": 2.3, "along c": 1.8}, "hole_density_of_states_mass_mₑ": 2.4, "effective_density_of_valence_states_at_300_K_per_cm3": 9.1e+19, "valence_top_at": "near k = (0.29, 0.25, 0.01)", "distance_to_the_next_valence_band_of_its_spin_eV": 0.06, "distance_to_the_valence_top_of_the_other_spin_eV": 0.19}, "structure": {"cell": {"a": 15.367, "c": 10.674}, "sites": [["Y", "3a", 0, 0, 0], ["Y", "18f", 0.0435, 0.1569, 0.363], ["Fe", "3b", 0, 0, 0.5], ["I", "18f", 0.0165, 0.5871, 0.161], ["I", "18f", 0.0509, 0.1814, 0.8384]], "relaxed_in": "r²SCAN+rVV10", "starting_structure": "a calculated one from the Materials Project"}, "ground_state": {"method": "r²SCAN+rVV10", "program": "dft", "energy_above_hull_meV_per_atom": 0, "magnetic_order": "ferrimagnetic", "kind_of_order_is_decided_in_this_method": false}, "notes_on_the_results": {"notes": ["The gap of these bands, 0.15 eV, is well under HSE06's, 0.44, but HSE06 can overstate the gaps of such compounds, so either may be the nearer.", "The real crystal may be a metal, without these band edges.", "The remaining notes are on the crystal's structure and ground state.", "The magnetic order is undecided, since the lowest states are too close to rank with confidence.", "The gap depends on the order: in r²SCAN+rVV10 and on the same k-points, another state, with opposed spins and no net moment, has a gap that is 0.08 eV wider.", "A distortion to a lower symmetry strains the crystal by up to 0.4% and shifts atoms by up to 0.08 Å, which is averaged out in the structure that is given.", "The ground state's band edges weren't searched for again with spin–orbit coupling, so its gap with that may be too wide."]}, "run_times": {"this_property": ["r²SCAN+rVV10 single point with band energies, 6 runs (20 atoms, 4×4×4 k-mesh, spin-polarised): from 67 s (bands at 1 k-point) to 4.2 min (bands at 320 k-points) on 16 vCPUs (AMD EPYC), summing to 18 min.", "BoltzTraP2, band interpolation and Boltzmann transport (20 atoms, 11 bands, 565 irreducible k-points): 7 s on 4 vCPUs (AMD EPYC).", "Together these used 4.7 vCPU-hours."]}}